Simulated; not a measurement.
{"formula": "Sr2Cr2OSe2F2", "space_group": "I4/mmm", "property": "band gap and magnetic moments under pressure", "method": {"name": "r²SCAN, from cells of slightly less and more volume with the shape and atoms relaxed, at 0 K", "program": "dft", "known_error": "In our tests of r²SCAN on nine mostly stiff crystals without moments, the gap's dE/d ln V was on average 1.0 eV from the measured one and its dE/dP 7 meV per GPa, though a soft crystal's error per GPa can be many times that, and those tests say nothing of a magnet's slopes."}, "notes": ["The remaining notes are on the crystal's structure and ground state.", "r²SCAN can choose the wrong magnetic order, or give one to a crystal that really has none.", "r²SCAN puts the magnetic metals Cr, Fe and Co too low in energy beside many of their compounds, so this crystal's energy above the hull may be too high."], "caution": "Some of these results are doubtful; see the notes after them.", "structure": {"cell": {"a": 4.075, "c": 18.973}, "sites": [["Sr", "4e", 0, 0, 0.1755], ["Cr", "4c", 0, 0.5, 0], ["O", "2a", 0, 0, 0], ["Se", "4e", 0, 0, 0.4026], ["F", "4d", 0, 0.5, 0.25]], "relaxed_in": "r²SCAN", "starting_structure": "a guess, made by putting other elements into a known structure and scaling its cell"}, "values": {"gap_slope_with_pressure_meV_per_GPa": -18.4, "gap_slope_with_log_volume_eV": 1.27, "least_direct_gap_slope_with_log_volume_eV": 1.31, "log_moment_slope_with_log_volume": 0.2, "hydrostatic_bulk_modulus_GPa": 68.7}, "ground_state": {"method": "r²SCAN", "program": "dft", "energy_above_hull_meV_per_atom": 56, "band_gap_eV": 0.14, "magnetic_order": "antiferromagnetic"}, "notes_on_the_results": {"notes": ["With 1% less and more volume (steps of 0.01 in ln V), and the shape and atoms relaxed, in the same magnetic order, the pressure changes by +0.70 and −0.67 GPa, which is a bulk modulus of 68.7 GPa. Each 1% of volume changes a by 0.19% and c by 0.63%.", "The r²SCAN gap changes by −13 meV when squeezed and by +12 meV when stretched, so dE/d ln V is 1.27 eV and dE/dP is −18.4 meV per GPa.", "The least direct gap changes by −15 meV when squeezed and by +12 meV when stretched, so its dE/d ln V is 1.31 eV and its dE/dP is −19.1 meV per GPa.", "The integral of the spin density's size, which is 0.83 μB per atom, changes by −0.20% when squeezed and by +0.20% when stretched, so d ln m/d ln V is 0.20.", "Its elastic constants didn't settle whether the structure is mechanically stable, and these results are for it with its symmetry kept.", "The remaining notes are on the crystal's structure and ground state.", "Without a U, the gap in r²SCAN of a compound with moments on an open d shell can be several times too narrow."]}, "run_times": {"this_property": ["r²SCAN relaxation in a fixed cell, 5 runs (9 atoms, 243 k-points, spin-polarised): from 13 s to 18 s (both of those: 1 step) on 16 vCPUs (Intel Xeon), summing to 80 s.", "r²SCAN single point with band energies, 3 runs (9 atoms, 243 k-points, bands at 148 k-points, spin-polarised): 13 to 26 s each on 16 vCPUs (Intel Xeon), summing to 54 s.", "Together these used 36 vCPU-minutes."]}}